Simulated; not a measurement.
{"what": "The passage of one Ti atom through monolayer 1H-WSe₂ with two Se vacancies, one in each face and as close as they can be.", "series": ["Metals through monolayer 1H-WSe₂ with two Se vacancies, one in each face and as close as they can be (the metal changes)", "Ti through openings in monolayer 1H-WSe₂ (the opening changes)", "Ti through sheets with two chalcogen vacancies, one in each face and as close as they can be (the sheet changes)"], "method": "Plane-wave PAW DFT in our DFT code, with a smooth cutoff about 450 eV, Gaussian smearing of 0.01 eV, a dipole correction and a search for lower electronic states at each minimum and top. Structures, and every value that names no other method, are from r²SCAN+rVV10 on Γ alone, at its own lattice constant. The values of HSE06+rVV10, rev-vdW-DF2, RPBE are single points at those structures, and not their own minima or saddles. HSE06's rVV10 has our DFT code's own fitted damping. RPBE has no dispersion. VASP 6.6.1 repeated r²SCAN+rVV10's single points with its own PAW datasets, at 600 eV. Each value under energies includes the change that r²SCAN+rVV10 gave on a Γ-centred 3×3 k-mesh. The periodic cell is neutral, with one guest, and the sheet free-standing, with no substrate, metal film or field. Energies are static, with no zero-point or thermal terms, and with collinear spin and no spin–orbit coupling.", "search": "The learned potential PET-MAD-S 1.6 proposed the structures: it dropped the atom on up to ten spots of each face (or of one, where they're alike) and put it at 16 random places in the sheet, all within 2.5 Å of the defect's middle, and relaxed 10 ways through, of which 3 had their minima relaxed in DFT. The minima and tops given here were then relaxed in r²SCAN+rVV10, with every atom free and the cell fixed, the tops by a climbing elastic band. The atom was also dropped into the widest channel in r²SCAN+rVV10 itself. The path is the lowest over all those hops, which may be joined through copies by symmetry. Hops that looked far lower than the highest weren't climbed. No path was tried on which the atom stays behind in place of one of the sheet's, so a lower route may exist.", "lab_check": "The barriers are unchecked, as we found no measured one for a metal's passage through a known opening. Against related measurements, mostly on supported sheets or bulk crystals, r²SCAN+rVV10 missed two of our marks. Taking a top under the free atom's energy plus 0.3 eV as passable, it gave 4 of 5 reported outcomes (3 of them inferred with DFT's help), but not the only one that was blocked, Au at bilayer silica. For K on graphene it gave a binding 46% (0.46 eV) stronger, and a height just over 7% lower, than those on graphite, against marks of 25% and 7%. It met our marks on 6 bond lengths in graphene's holes (1.2% off on average; 4 are EXAFS fits of N-doped carbon powders) and on adatoms' sites and magnetism (5 of 6 right, but not Co's site).", "known_errors": "The search can miss a lower path or minimum. A second one, with other random starts and twice the effort, moved 5 of 58 random cases' barriers by over 0.1 eV: one down by 0.4 eV (53%), and four up by 8 to 14%. Another learned potential led DFT to a barrier over 0.1 eV lower in 2 of 27 (by 4 to 5%), and to such a deeper minimum in 1 of 28 (by 7% of its binding). Cells about twice as large moved 10 barriers by 0.05 eV on average (1.5% of their mean, but 45% of the smallest), and their binding energies by up to 7%, though the cases that depend most on the k-mesh weren't among them. In 4 cases VASP, on the same structures, differed by up to 0.02 eV in the barrier (at most 8%) and up to 0.13 eV in the binding energy (29% of that one).", "definitions": "A minimum counts if the guest has pulled none of the sheet's atoms from its place and lies within 3.3 Å of the defect's axis, or else only where no other was found. A landing is the lowest such one that an atom dropped from that side relaxed into, which can lie within the sheet, or at which the proposed paths stopped at over 2.2 Å from the middle on that side, if the way from there has the same top. A barrier is the path's top over that landing, so it leaves out the energy to get away again afterwards. The binding energy is the free atom's and the empty sheet's, less that of the deepest minimum that counts, which needn't lie on the path. A height is over the sheet's middle plane, as that lies about the atom. The solid metal is hcp Ti.", "empty_sheet": {"cell": "W27Se52", "unstrained_lattice_constant_A": 3.299, "faces_are_alike": true, "widest_straight_channel_radius_to_the_nuclei_A": 1.79, "cell_moment_muB": {"r²SCAN+rVV10": 0.0, "HSE06+rVV10": 0.0, "rev-vdW-DF2": 0.0, "RPBE": 0.0, "r²SCAN+rVV10 in VASP": 0.0}, "highest_filled_and_lowest_empty_level_from_the_upper_vacuum_eV": {"r²SCAN+rVV10": [-5.39, -4.09], "HSE06+rVV10": [-5.62, -3.93]}, "about": "This is the lowest form that was found from starts near the plain cut. One whose atoms have hopped to other sites could be lower.", "largest_move_as_the_opening_relaxed_A": 0.29}, "free_atom_moment_muB": {"r²SCAN+rVV10": 4.0, "HSE06+rVV10": 2.0, "rev-vdW-DF2": 3.47, "RPBE": 3.67, "r²SCAN+rVV10 in VASP": 4.0}, "outcome": "In r²SCAN+rVV10 the opening holds the atom 2.8 eV more tightly than the perfect sheet does, so getting away costs more than passing.", "energies": {"barrier_from_above_eV": {"r²SCAN+rVV10": 2.35, "HSE06+rVV10": 2.27, "rev-vdW-DF2": 2.37, "RPBE": 2.51, "r²SCAN+rVV10 in VASP": 2.35}, "binding_energy_eV": {"r²SCAN+rVV10": 4.36, "HSE06+rVV10": 4.32, "rev-vdW-DF2": 4.75, "RPBE": 3.98, "r²SCAN+rVV10 in VASP": 4.37}, "top_over_the_free_atom_eV": {"r²SCAN+rVV10": -2.02, "HSE06+rVV10": -2.05, "rev-vdW-DF2": -2.38, "RPBE": -1.47, "r²SCAN+rVV10 in VASP": -2.02}, "deepest_minimum_over_the_solid_metal_eV": {"r²SCAN+rVV10": 0.51}, "top_over_the_solid_metal_eV": {"r²SCAN+rVV10": 2.86}, "deepest_minimum_over_an_adatom_on_the_perfect_sheet_eV": {"r²SCAN+rVV10": -2.82, "HSE06+rVV10": -2.96, "rev-vdW-DF2": -3.0, "RPBE": -2.8}, "top_over_an_adatom_on_the_perfect_sheet_eV": {"r²SCAN+rVV10": -0.47, "HSE06+rVV10": -0.69, "rev-vdW-DF2": -0.63, "RPBE": -0.29}}, "agreement": {"barrier_from_above": "The 4 functionals span 0.24 eV (10% of r²SCAN+rVV10's value), and agree on the sign.", "binding_energy": "The 4 functionals span 0.77 eV (18% of r²SCAN+rVV10's value), and agree on the sign.", "top_over_the_free_atom": "The 4 functionals span 0.91 eV (45% of r²SCAN+rVV10's value), and agree on the sign."}, "rates": {"about": "log₁₀ of the passages a second of an atom at the upper landing, by Arrhenius's law with an assumed, and not calculated, attempt frequency of 10¹³ per second. It leaves out getting away on the far side, and the atom's leaving by easier ways.", "at_100_C": {"r²SCAN+rVV10": -18.7, "HSE06+rVV10": -17.7, "rev-vdW-DF2": -19.0, "RPBE": -20.9, "spread_in_decades": 3.2}, "at_400_C": {"r²SCAN+rVV10": -4.6, "HSE06+rVV10": -4.0, "rev-vdW-DF2": -4.7, "RPBE": -5.8, "spread_in_decades": 1.8}}, "landing_from_above": {"height_A": 1.89, "nearest_neighbours_A": {"W": [2.56, 2.56, 2.56]}, "guest_hirshfeld_moment_muB": 0.0, "guest_bader_charge_e": 1.1, "largest_move_of_a_sheet_atom_A": 0.1, "cell_moment_muB": {"r²SCAN+rVV10": 0.0, "HSE06+rVV10": 0.0, "rev-vdW-DF2": 0.0, "RPBE": 0.0, "r²SCAN+rVV10 in VASP": 0.0}, "highest_filled_and_lowest_empty_level_from_the_upper_vacuum_eV": {"r²SCAN+rVV10": [-4.89, -3.77], "HSE06+rVV10": [-5.19, -3.55]}}, "top_of_the_path": {"height_A": 0.8, "nearest_neighbours_A": {"W": [2.5, 2.59, 2.72, 3.24], "Se": [2.62]}, "guest_hirshfeld_moment_muB": 0.0, "guest_bader_charge_e": 1.16, "sheet_bonds_opened": ["W–W from 2.80 to 4.57 Å", "W–W from 2.80 to 4.78 Å"], "sheet_bonds_made": ["Se–W from 4.40 to 2.70 Å", "Se–W from 4.40 to 2.76 Å"], "largest_move_of_a_sheet_atom_A": 1.73, "cell_moment_muB": {"r²SCAN+rVV10": 0.0, "HSE06+rVV10": 0.0, "rev-vdW-DF2": 0.0, "RPBE": 0.0, "r²SCAN+rVV10 in VASP": 0.0}, "highest_filled_and_lowest_empty_level_from_the_upper_vacuum_eV": {"r²SCAN+rVV10": [-4.97, -4.18], "HSE06+rVV10": [-5.29, -4.0]}, "energy_of_bending_the_sheet_alone_eV": 3.93}, "path": {"about": "From above to below, in r²SCAN+rVV10, without the finer mesh. Energies count from the landing from above, and the images' include the smearing's entropy.", "steps": [{"minimum_eV": 0.0, "height_A": 1.89, "nearest_neighbours_A": {"W": [2.56, 2.56, 2.56]}}, {"hop": "climbed", "top_eV": 2.25, "images_height_A": [1.89, 1.73, 1.46, 1.31, 0.8, 0.41, 0.0], "images_eV": [0.0, 0.5, 1.61, 1.79, 2.25, 2.11, 2.12], "images_cell_moment_muB": [0, 0, 0, 0, 0, 0, 0]}, {"minimum_eV": 2.12, "height_A": 0.0, "nearest_neighbours_A": {"W": [2.39, 2.66, 2.86, 2.88], "Se": [2.73, 2.73, 2.91, 2.91]}}, {"hop": "a copy of another by symmetry", "top_eV": 2.25, "images_height_A": [-0.0, -0.41, -0.8, -1.31, -1.46, -1.73, -1.89], "images_eV": [2.12, 2.11, 2.25, 1.79, 1.61, 0.5, 0.0], "images_cell_moment_muB": [0, 0, 0, 0, 0, 0, 0]}, {"minimum_eV": 0.0, "height_A": -1.89, "nearest_neighbours_A": {"W": [2.56, 2.56, 2.56]}}], "crosses_this_far_from_the_axis_A": 1.2, "higher_paths_tops_eV": [2.61, 3.0]}, "structures": {"about": "Cartesian positions in Å, from r²SCAN+rVV10, of the guest and of 24 of the sheet's atoms about its way.", "cell": [[14.846, 8.572, 0.0], [-14.846, 8.572, 0.0], [0.0, 0.0, 17.0]], "empty": ["W 3.25 -1.87 0.00", "W 1.40 0.81 0.00", "Se 3.16 0.02 1.65", "Se 3.16 0.02 -1.65", "W 4.89 0.95 0.00", "W -1.40 0.81 0.00", "Se -1.59 2.73 1.65", "Se -1.59 2.73 -1.65", "W 0.00 3.75 0.00", "Se 1.59 2.73 1.65", "Se 1.59 2.73 -1.65", "W 3.27 3.76 0.00", "Se 4.93 2.85 1.66", "Se 4.93 2.85 -1.66", "W -1.62 -4.71 0.00", "W -3.25 -1.87 0.00", "Se -1.56 -2.74 1.65", "Se -1.56 -2.74 -1.65", "W 1.62 -4.71 0.00", "W 0.00 -1.62 0.00", "Se 1.56 -2.74 1.65", "Se 1.56 -2.74 -1.65", "Se -3.16 0.02 1.65", "Se -3.16 0.02 -1.65"], "landing_from_above": ["Ti 0.01 0.00 1.88", "W 3.27 -1.89 -0.01", "W 1.49 0.86 -0.03", "Se 3.18 0.00 1.66", "Se 3.22 -0.02 -1.69", "W 4.90 0.95 0.00", "W -1.48 0.86 -0.02", "Se -1.59 2.75 1.66", "Se -1.60 2.79 -1.68", "W 0.00 3.77 -0.01", "Se 1.59 2.75 1.66", "Se 1.60 2.80 -1.69", "W 3.27 3.77 0.00", "Se 4.93 2.85 1.66", "Se 4.93 2.85 -1.66", "W -1.63 -4.72 0.00", "W -3.27 -1.89 -0.01", "Se -1.59 -2.75 1.66", "Se -1.62 -2.78 -1.69", "W 1.63 -4.72 0.00", "W 0.00 -1.71 -0.02", "Se 1.59 -2.75 1.66", "Se 1.62 -2.78 -1.68", "Se -3.18 0.00 1.66", "Se -3.22 -0.01 -1.68"], "top_of_the_path": ["Ti 0.98 0.17 0.83", "W 3.26 -2.00 0.03", "W 2.86 1.75 0.00", "Se 3.42 -0.11 1.73", "Se 3.24 -0.10 -1.63", "W 5.18 0.70 -0.03", "W -1.58 0.65 0.04", "Se -1.59 2.65 1.65", "Se -1.55 2.63 -1.61", "W -0.01 3.78 0.02", "Se 1.63 3.03 1.78", "Se 1.66 3.06 -1.73", "W 3.19 4.25 -0.01", "Se 4.81 2.80 1.56", "Se 4.83 2.82 -1.61", "W -1.72 -4.77 0.00", "W -3.35 -1.95 0.00", "Se -1.76 -2.88 1.72", "Se -1.73 -2.86 -1.71", "W 1.57 -4.70 0.02", "W -0.27 -1.85 0.04", "Se 1.48 -2.74 1.70", "Se 1.49 -2.76 -1.62", "Se -3.27 -0.07 1.69", "Se -3.24 -0.08 -1.69"]}, "run_times": ["relaxation with r²SCAN+rVV10 in our DFT code (3 atoms): 8 s on 8 vCPUs (AMD EPYC).", "starting structures, relaxed by the learned potential PET-MAD-S 1.6 (79 atoms): 44 s on 4 vCPUs (AMD EPYC).", "r²SCAN+rVV10 relaxations in our DFT code, with searches for lower electronic states, 24 runs (79 to 80 atoms): 139 to 1,206 s each on 16 vCPUs (AMD EPYC, Intel Xeon).", "a search for resting places and paths, by the learned potential PET-MAD-S 1.6 (80 atoms): 1,281 s on 8 vCPUs (Intel Xeon).", "r²SCAN+rVV10 climbing elastic band in our DFT code, with a search for lower electronic states at its top, 7 runs (80 atoms): 1,029 to 9,837 s each on 16 vCPUs (AMD EPYC, Intel Xeon).", "single points in our DFT code, with searches for lower electronic states, by r²SCAN+rVV10, rev-vdW-DF2, RPBE, 4 runs (1 to 80 atoms): 459 to 1,515 s each on 16 vCPUs (AMD EPYC).", "HSE06+rVV10 single point in our DFT code, started from r²SCAN+rVV10's, with searches for lower electronic states, 3 runs (79 to 80 atoms): 45 to 72 s each on one H200.", "single points in our DFT code, with searches for lower electronic states, by r²SCAN+rVV10 (79 atoms): 441 s on 16 vCPUs (AMD EPYC).", "HSE06+rVV10 single point in our DFT code, started from r²SCAN+rVV10's, with searches for lower electronic states (1 atoms): 15 s on one H100.", "r²SCAN+rVV10 single points of the free atom in our DFT code, from 2 starts of its spin, with searches for lower electronic states (1 atoms): 104 s on 8 vCPUs (AMD EPYC).", "rev-vdW-DF2 single points of the free atom in our DFT code, from 2 starts of its spin, with searches for lower electronic states (1 atoms): 72 s on 8 vCPUs (AMD EPYC).", "RPBE single points of the free atom in our DFT code, from 2 starts of its spin, with searches for lower electronic states (1 atoms): 42 s on 8 vCPUs (AMD EPYC).", "HSE06+rVV10 single points of the free atom in our DFT code, from 2 starts of its spin, with searches for lower electronic states (1 atoms): 213 s on 8 vCPUs (AMD EPYC).", "r²SCAN+rVV10 relaxation of the solid metal in our DFT code (2 atoms): 10 s on 8 vCPUs (AMD EPYC)."]}